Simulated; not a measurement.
{"material": "amorphous Al₀.₈Ca₀.₂O₁.₄ on GaP", "family": "amorphous insulators on silicon, germanium and other cubic channels", "design": {"channel": "GaP", "host": "Al", "guest": "Ca", "share": 0.2, "nitrogen": 0}, "what": "one periodic stack of amorphous Al₀.₈Ca₀.₂O₁.₄ and GaP(001), with two interfaces", "formula": "Al48Ca12Ga48O96P40", "method": "A stack is periodic, with two abrupt interfaces on GaP(001), and has no native oxide, interlayer, hydrogen or fixed charge. Both of the channel's faces end in Ga. The insulator has just enough extra anions to take the electrons of the faces' cut bonds. The insulator was melted and quenched between the faces by the learned potential PET-MAD, with every mass set to 25 u, under restraints that keep the channel whole, its back bonds free of anions, the anions apart and the film unpolarised. Then r²SCAN relaxed it for up to about eight steps at one k-point, with the channel's inner planes held, and lined up the two sides by the potentials at their atoms. The insulator's edges are medians over 6 cells of the glass alone, which PET-MAD quenched and r²SCAN relaxed. They are from PBE0 with 1/ε∞ of exact exchange, in one snapshot of PET-MAD's zero-point and 300 K vibrations. The channel's edges are HSE06's at r²SCAN's lattice, with the valence edge raised as spin–orbit coupling raises r²SCAN's. The code is our DFT code, but for the channel's lattice and spin–orbit shift and the glass's ε∞, which are VASP's.", "check_against_measurements": {"summary": "This method failed its check, against internal photoemission from one group on 12 channels and photoemission from seven groups on silicon. Between channels, a change in the insulator's conduction edge over the channel's valence edge was 0.68 eV off (root mean square), where 0.5 was allowed and predicting no change gives 0.70. A change of insulator was 0.69 eV off for electrons, against 0.64, and 0.87 for holes, against 0.92. Without silica, both were about twice as far off as predicting no change. Against internal photoemission, the conduction edges of insulators other than silica lay 0.5 eV too low on silicon, on average, and 0.5 eV too high on germanium. Barriers for holes were 0.7 eV too high on average, and Al₂O₃'s and HfO₂'s on silicon 0.9 to 2.3 eV too high. Nine of the alloy channels weren't compared, SiGe among them. The channel's gap, which the barrier for electrons subtracts, is unchecked, as are the density, the permittivity and the bonds.", "properties": {}}, "caveats": ["The potential feels no long-range field, and it sets where the ions near the interface end up, and so the interface's dipole. Melting eight pairs again in r²SCAN moved their mean barriers by up to 0.7 eV, and the standard errors leave that out.", "A stack has a gap if r²SCAN gives it over 0.3 eV at its one k-point. The others are averaged in, and the mean is unsound if they are the majority.", "By our own rule, a cell is partly crystallised if its cations' strongest Bragg peak is over half a perfect crystal's. Glassy ones have 0.15 to 0.4 of it, and some lie between.", "The hybrid's gaps of these glasses can miss those of real films by about 2 eV either way. Silica's is 9.9 eV against a measured 8.9 (Afanas'ev and Stesmans, 2000)."], "against_photoemission": "This very pair wasn't compared. In the check's Al₂O₃ on GaP, the insulator's conduction edge over the channel's valence edge is 0.21 eV below one group's measured value, and the barrier for holes is 1.27 eV above what follows from that group's gap of the insulator. This design may miss by another amount.", "this_stack": {"electron_barrier_ev": 2.024, "hole_barrier_ev": 2.729, "r2scan_gap_at_one_k_point_ev": 2.313}, "mean_of_all_stacks": {"electron_barrier_ev": 1.882, "hole_barrier_ev": 2.866, "percent_with_a_gap": 100.0}, "partly_crystallised": false, "strongest_bragg_peak_of_the_cations": 0.168, "mean_atom_of_the_channel_faces": {"bonds_to_insulator_anions": 2.062, "bonds_to_insulator_cations": 0.25, "bonds_along_the_face": 0.0, "share_with_under_four_bonds": 0.0}, "largest_force_left_ev_angstrom": 0.034, "quench_ps": 13.8, "structure_from_learned_potential": {"lattice_angstrom": [[10.9, 0.0, 0.0], [0.0, 10.9, 0.0], [0.0, 0.0, 32.892]], "sites_fractional": [["Ga", 0.9909, 0.9945, 0.4129], ["Ga", 0.2715, 0.2698, 0.4143], ["Ga", 0.9715, 0.4719, 0.4116], ["Ga", 0.2631, 0.7571, 0.4122], ["Ga", 0.469, 0.9843, 0.4053], ["Ga", 0.7584, 0.2473, 0.4135], ["Ga", 0.4856, 0.497, 0.4125], ["Ga", 0.7719, 0.7609, 0.4113], ["P", 0.1244, 0.3733, 0.3741], ["P", 0.3653, 0.1293, 0.3687], ["P", 0.1259, 0.8748, 0.3743], ["P", 0.3738, 0.6258, 0.3699], ["P", 0.6233, 0.3723, 0.3752], ["P", 0.8767, 0.1239, 0.3706], ["P", 0.6256, 0.8733, 0.3738], ["P", 0.8744, 0.6199, 0.3711], ["Ga", 0.0023, 0.2501, 0.3309], ["Ga", 0.2454, 0.9984, 0.3299], ["Ga", 0.0009, 0.7491, 0.3314], ["Ga", 0.2461, 0.4986, 0.3311], ["Ga", 0.5007, 0.2511, 0.331], ["Ga", 0.7488, 0.9993, 0.331], ["Ga", 0.502, 0.75, 0.3305], ["Ga", 0.7458, 0.4959, 0.3313], ["P", 0.125, 0.125, 0.29], ["P", 0.375, 0.375, 0.29], ["P", 0.125, 0.625, 0.29], ["P", 0.375, 0.875, 0.29], ["P", 0.625, 0.125, 0.29], ["P", 0.875, 0.375, 0.29], ["P", 0.625, 0.625, 0.29], ["P", 0.875, 0.875, 0.29], ["Ga", 0.0, 0.0, 0.2485], ["Ga", 0.25, 0.25, 0.2485], ["Ga", 0.0, 0.5, 0.2485], ["Ga", 0.25, 0.75, 0.2485], ["Ga", 0.5, 0.0, 0.2485], ["Ga", 0.75, 0.25, 0.2485], ["Ga", 0.5, 0.5, 0.2485], ["Ga", 0.75, 0.75, 0.2485], ["P", 0.125, 0.375, 0.2071], ["P", 0.375, 0.125, 0.2071], ["P", 0.125, 0.875, 0.2071], ["P", 0.375, 0.625, 0.2071], ["P", 0.625, 0.375, 0.2071], ["P", 0.875, 0.125, 0.2071], ["P", 0.625, 0.875, 0.2071], ["P", 0.875, 0.625, 0.2071], ["Ga", 0.0, 0.25, 0.1657], ["Ga", 0.25, 0.0, 0.1657], ["Ga", 0.0, 0.75, 0.1657], ["Ga", 0.25, 0.5, 0.1657], ["Ga", 0.5, 0.25, 0.1657], ["Ga", 0.75, 0.0, 0.1657], ["Ga", 0.5, 0.75, 0.1657], ["Ga", 0.75, 0.5, 0.1657], ["P", 0.125, 0.125, 0.1243], ["P", 0.375, 0.375, 0.1243], ["P", 0.125, 0.625, 0.1243], ["P", 0.375, 0.875, 0.1243], ["P", 0.625, 0.125, 0.1243], ["P", 0.875, 0.375, 0.1243], ["P", 0.625, 0.625, 0.1243], ["P", 0.875, 0.875, 0.1243], ["Ga", 0.0064, 0.9965, 0.0852], ["Ga", 0.2584, 0.2507, 0.0817], ["Ga", 0.0014, 0.5, 0.0814], ["Ga", 0.2581, 0.7424, 0.0803], ["Ga", 0.5012, 0.9965, 0.0826], ["Ga", 0.7521, 0.253, 0.0826], ["Ga", 0.501, 0.4995, 0.0781], ["Ga", 0.7504, 0.7466, 0.0828], ["P", 0.139, 0.3825, 0.0387], ["P", 0.387, 0.1269, 0.0398], ["P", 0.1358, 0.8792, 0.045], ["P", 0.3814, 0.6235, 0.0301], ["P", 0.6374, 0.3787, 0.0367], ["P", 0.8852, 0.1248, 0.0453], ["P", 0.6196, 0.8646, 0.0416], ["P", 0.8835, 0.6346, 0.0411], ["Ga", 0.0407, 0.2208, 0.0085], ["Ga", 0.2632, 0.993, 0.0012], ["Ga", 0.003, 0.778, 0.0013], ["Ga", 0.2225, 0.525, 0.988], ["Ga", 0.539, 0.2194, 0.999], ["Ga", 0.7647, 0.9856, 0.0101], ["Ga", 0.5229, 0.747, 0.9876], ["Ga", 0.758, 0.5288, 0.9971], ["Al", 0.3905, 0.9397, 0.4858], ["O", 0.1316, 0.2264, 0.82], ["Al", 0.721, 0.2299, 0.6266], ["Al", 0.7571, 0.7044, 0.7007], ["O", 0.6693, 0.1352, 0.8129], ["Al", 0.6698, 0.7024, 0.9157], ["O", 0.901, 0.467, 0.5431], ["O", 0.5262, 0.8691, 0.5917], ["O", 0.3063, 0.3656, 0.5715], ["Al", 0.189, 0.7495, 0.7312], ["O", 0.7768, 0.2576, 0.9151], ["Al", 0.7691, 0.9751, 0.6688], ["Al", 0.9065, 0.3472, 0.9289], ["O", 0.9985, 0.8801, 0.8731], ["Al", 0.9087, 0.2027, 0.713], ["O", 0.0655, 0.8525, 0.7268], ["O", 0.5608, 0.202, 0.6392], ["O", 0.2189, 0.4565, 0.6713], ["O", 0.8831, 0.2518, 0.5056], ["O", 0.2443, 0.6294, 0.5963], ["O", 0.1647, 0.9276, 0.6159], ["O", 0.2183, 0.9575, 0.8269], ["O", 0.6128, 0.9724, 0.6866], ["Al", 0.8782, 0.8283, 0.4851], ["O", 0.5226, 0.1904, 0.7247], ["Al", 0.2606, 0.05, 0.6289], ["O", 0.3771, 0.8645, 0.4345], ["O", 0.0702, 0.4059, 0.6024], ["Al", 0.3058, 0.9515, 0.7843], ["O", 0.0148, 0.0743, 0.4629], ["Al", 0.4408, 0.1444, 0.7687], ["O", 0.2285, 0.219, 0.4645], ["Ca", 0.4737, 0.3925, 0.6227], ["O", 0.821, 0.5637, 0.6849], ["O", 0.2857, 0.1063, 0.7615], ["Al", 0.5774, 0.9965, 0.8417], ["Ca", 0.3718, 0.3302, 0.5009], ["O", 0.9661, 0.4298, 0.8037], ["Al", 0.7466, 0.2035, 0.8645], ["Ca", 0.9288, 0.2641, 0.5719], ["Al", 0.5032, 0.5641, 0.6949], ["O", 0.151, 0.5984, 0.7526], ["O", 0.8106, 0.7815, 0.9071], ["Ca", 0.5537, 0.8255, 0.7564], ["O", 0.1638, 0.0677, 0.8989], ["Ca", 0.7519, 0.5736, 0.5896], ["Al", 0.0903, 0.6277, 0.4879], ["O", 0.2504, 0.8083, 0.9007], ["Al", 0.6314, 0.3216, 0.72], ["Al", 0.1136, 0.3464, 0.6499], ["Al", 0.3981, 0.8782, 0.9153], ["O", 0.5459, 0.9698, 0.5155], ["Al", 0.1507, 0.1124, 0.4942], ["O", 0.8352, 0.223, 0.7587], ["O", 0.1859, 0.4904, 0.8383], ["O", 0.9587, 0.6601, 0.5985], ["Ca", 0.2998, 0.1461, 0.8552], ["Ca", 0.6293, 0.4301, 0.9151], ["Ca", 0.4744, 0.823, 0.6534], ["O", 0.64, 0.387, 0.7684], ["O", 0.4678, 0.9966, 0.7911], ["O", 0.1377, 0.096, 0.9832], ["O", 0.1193, 0.655, 0.9819], ["O", 0.5221, 0.6049, 0.4579], ["Al", 0.3841, 0.6506, 0.4859], ["Al", 0.9844, 0.9822, 0.7384], ["Al", 0.6632, 0.1484, 0.9332], ["O", 0.8579, 0.3663, 0.435], ["Al", 0.161, 0.2106, 0.7683], ["Al", 0.2463, 0.4877, 0.7254], ["O", 0.5391, 0.2524, 0.9434], ["O", 0.0414, 0.6401, 0.8928], ["O", 0.7614, 0.2767, 0.6891], ["O", 0.2438, 0.9819, 0.5026], ["Al", 0.2697, 0.5191, 0.5592], ["O", 0.591, 0.6988, 0.6983], ["O", 0.8265, 0.4639, 0.9515], ["O", 0.8339, 0.9631, 0.5088], ["O", 0.7782, 0.079, 0.6285], ["Al", 0.2265, 0.2271, 0.5791], ["O", 0.6598, 0.0907, 0.9818], ["Al", 0.0577, 0.1083, 0.936], ["O", 0.0182, 0.7649, 0.4999], ["O", 0.3178, 0.826, 0.7524], ["Ca", 0.1807, 0.8358, 0.5565], ["O", 0.234, 0.6646, 0.4603], ["O", 0.5734, 0.4253, 0.6845], ["Ca", 0.0233, 0.7932, 0.6497], ["Al", 0.5438, 0.8205, 0.5429], ["Al", 0.8657, 0.1042, 0.487], ["O", 0.552, 0.2386, 0.5112], ["O", 0.0506, 0.8354, 0.9478], ["O", 0.7654, 0.7092, 0.4659], ["O", 0.7568, 0.7568, 0.7514], ["O", 0.1205, 0.1864, 0.5412], ["O", 0.3895, 0.5469, 0.7303], ["Al", 0.114, 0.4856, 0.7917], ["O", 0.8846, 0.041, 0.7], ["O", 0.1783, 0.2043, 0.632], ["Al", 0.8438, 0.4135, 0.6712], ["Al", 0.0021, 0.3059, 0.8367], ["O", 0.9105, 0.053, 0.9294], ["Ca", 0.7689, 0.5219, 0.8177], ["O", 0.337, 0.1099, 0.584], ["Al", 0.271, 0.6022, 0.6477], ["O", 0.447, 0.2452, 0.8094], ["Al", 0.6493, 0.3417, 0.5392], ["O", 0.3671, 0.9178, 0.9662], ["O", 0.3798, 0.0245, 0.6637], ["O", 0.6728, 0.3452, 0.8512], ["Al", 0.5153, 0.0992, 0.6785], ["Al", 0.5904, 0.1038, 0.4858], ["O", 0.661, 0.0772, 0.8851], ["Al", 0.0171, 0.5344, 0.5738], ["O", 0.2228, 0.5295, 0.9291], ["O", 0.665, 0.8791, 0.8183], ["O", 0.8521, 0.8691, 0.9826], ["O", 0.3706, 0.5314, 0.5187], ["O", 0.0519, 0.1342, 0.7384], ["O", 0.8733, 0.7062, 0.8232], ["O", 0.4305, 0.595, 0.6474], ["O", 0.0034, 0.3814, 0.8859], ["O", 0.885, 0.968, 0.7826], ["O", 0.016, 0.262, 0.9539], ["Al", 0.8038, 0.8267, 0.7966], ["Al", 0.1237, 0.5008, 0.886], ["O", 0.1306, 0.5572, 0.5338], ["O", 0.814, 0.8192, 0.6671], ["Al", 0.1524, 0.9223, 0.874], ["O", 0.709, 0.4516, 0.4974], ["O", 0.3814, 0.3852, 0.434], ["O", 0.995, 0.5177, 0.4651], ["O", 0.4667, 0.0664, 0.4542], ["O", 0.7113, 0.2247, 0.5703], ["O", 0.186, 0.3678, 0.7553], ["O", 0.6397, 0.6955, 0.5346], ["O", 0.985, 0.3275, 0.6827], ["O", 0.8874, 0.8723, 0.4314], ["O", 0.5905, 0.4478, 0.5726], ["Al", 0.8263, 0.116, 0.7953], ["Al", 0.1446, 0.7098, 0.9305], ["Al", 0.5985, 0.2928, 0.8082], ["O", 0.8064, 0.3751, 0.6213], ["Ca", 0.5458, 0.0752, 0.5813], ["Al", 0.8742, 0.4109, 0.4919], ["O", 0.8885, 0.1882, 0.84], ["O", 0.5298, 0.7852, 0.9295], ["O", 0.2092, 0.712, 0.6791], ["O", 0.403, 0.7893, 0.5131], ["Al", 0.9288, 0.7372, 0.8711], ["O", 0.4449, 0.9737, 0.8743], ["Al", 0.9083, 0.896, 0.9307], ["O", 0.726, 0.1309, 0.4558], ["O", 0.6672, 0.5929, 0.8779], ["O", 0.6463, 0.6262, 0.9663], ["Al", 0.6587, 0.607, 0.491]]}, "structure_after_r2scan": {"lattice_angstrom": [[10.9, 0.0, 0.0], [0.0, 10.9, 0.0], [0.0, 0.0, 32.892]], "sites_fractional": [["Ga", 0.9863, 0.9934, 0.4145], ["Ga", 0.2684, 0.2694, 0.4163], ["Ga", 0.9663, 0.4711, 0.4135], ["Ga", 0.2569, 0.7555, 0.4136], ["Ga", 0.4646, 0.9818, 0.4067], ["Ga", 0.7528, 0.2468, 0.4145], ["Ga", 0.4813, 0.4969, 0.4143], ["Ga", 0.7684, 0.7601, 0.4136], ["P", 0.1216, 0.3739, 0.3756], ["P", 0.3635, 0.1294, 0.3699], ["P", 0.1228, 0.8758, 0.3752], ["P", 0.3708, 0.6259, 0.3711], ["P", 0.6199, 0.3735, 0.376], ["P", 0.8739, 0.1239, 0.3718], ["P", 0.6235, 0.8732, 0.3751], ["P", 0.8719, 0.6204, 0.3725], ["Ga", 0.0013, 0.2497, 0.3315], ["Ga", 0.245, 0.9981, 0.3303], ["Ga", 0.9992, 0.7483, 0.3318], ["Ga", 0.2449, 0.4975, 0.3316], ["Ga", 0.4992, 0.2503, 0.3313], ["Ga", 0.7478, 0.9985, 0.3314], ["Ga", 0.5006, 0.7492, 0.3311], ["Ga", 0.7452, 0.4956, 0.3317], ["P", 0.125, 0.125, 0.29], ["P", 0.375, 0.375, 0.29], ["P", 0.125, 0.625, 0.29], ["P", 0.375, 0.875, 0.29], ["P", 0.625, 0.125, 0.29], ["P", 0.875, 0.375, 0.29], ["P", 0.625, 0.625, 0.29], ["P", 0.875, 0.875, 0.29], ["Ga", 0.0, 0.0, 0.2485], ["Ga", 0.25, 0.25, 0.2485], ["Ga", 0.0, 0.5, 0.2485], ["Ga", 0.25, 0.75, 0.2485], ["Ga", 0.5, 0.0, 0.2485], ["Ga", 0.75, 0.25, 0.2485], ["Ga", 0.5, 0.5, 0.2485], ["Ga", 0.75, 0.75, 0.2485], ["P", 0.125, 0.375, 0.2071], ["P", 0.375, 0.125, 0.2071], ["P", 0.125, 0.875, 0.2071], ["P", 0.375, 0.625, 0.2071], ["P", 0.625, 0.375, 0.2071], ["P", 0.875, 0.125, 0.2071], ["P", 0.625, 0.875, 0.2071], ["P", 0.875, 0.625, 0.2071], ["Ga", 0.0, 0.25, 0.1657], ["Ga", 0.25, 0.0, 0.1657], ["Ga", 0.0, 0.75, 0.1657], ["Ga", 0.25, 0.5, 0.1657], ["Ga", 0.5, 0.25, 0.1657], ["Ga", 0.75, 0.0, 0.1657], ["Ga", 0.5, 0.75, 0.1657], ["Ga", 0.75, 0.5, 0.1657], ["P", 0.125, 0.125, 0.1243], ["P", 0.375, 0.375, 0.1243], ["P", 0.125, 0.625, 0.1243], ["P", 0.375, 0.875, 0.1243], ["P", 0.625, 0.125, 0.1243], ["P", 0.875, 0.375, 0.1243], ["P", 0.625, 0.625, 0.1243], ["P", 0.875, 0.875, 0.1243], ["Ga", 0.004, 0.9982, 0.0856], ["Ga", 0.256, 0.2512, 0.0823], ["Ga", 0.0001, 0.5004, 0.0818], ["Ga", 0.257, 0.7418, 0.0805], ["Ga", 0.4993, 0.9976, 0.0829], ["Ga", 0.7503, 0.2539, 0.083], ["Ga", 0.4994, 0.5004, 0.0787], ["Ga", 0.748, 0.748, 0.0829], ["P", 0.1357, 0.3814, 0.0397], ["P", 0.3812, 0.126, 0.041], ["P", 0.1321, 0.8784, 0.0463], ["P", 0.3778, 0.6217, 0.0311], ["P", 0.6348, 0.3796, 0.0382], ["P", 0.8805, 0.1245, 0.046], ["P", 0.615, 0.8647, 0.0422], ["P", 0.8801, 0.6332, 0.042], ["Ga", 0.0352, 0.221, 0.0097], ["Ga", 0.257, 0.9918, 0.0024], ["Ga", 0.9978, 0.777, 0.0032], ["Ga", 0.2168, 0.5215, 0.9891], ["Ga", 0.5317, 0.2226, 0.0019], ["Ga", 0.7596, 0.9868, 0.0102], ["Ga", 0.5142, 0.7485, 0.9889], ["Ga", 0.7518, 0.5297, 0.998], ["Al", 0.3824, 0.9393, 0.4865], ["O", 0.1116, 0.2238, 0.8204], ["Al", 0.7054, 0.2229, 0.6256], ["Al", 0.7394, 0.7014, 0.7031], ["O", 0.6592, 0.134, 0.8146], ["Al", 0.6597, 0.7014, 0.9173], ["O", 0.8844, 0.4634, 0.5455], ["O", 0.5064, 0.8693, 0.5935], ["O", 0.2929, 0.3654, 0.5737], ["Al", 0.17, 0.7477, 0.7326], ["O", 0.7629, 0.2553, 0.9181], ["Al", 0.7502, 0.9731, 0.6725], ["Al", 0.8959, 0.3432, 0.93], ["O", 0.9869, 0.8771, 0.8771], ["Al", 0.8944, 0.2031, 0.7173], ["O", 0.0446, 0.8477, 0.728], ["O", 0.5471, 0.1997, 0.6406], ["O", 0.2007, 0.4542, 0.6731], ["O", 0.8709, 0.2518, 0.5071], ["O", 0.225, 0.6275, 0.598], ["O", 0.1512, 0.9254, 0.6177], ["O", 0.2037, 0.9527, 0.8288], ["O", 0.5931, 0.9702, 0.6893], ["Al", 0.8715, 0.8293, 0.4875], ["O", 0.5046, 0.1903, 0.7264], ["Al", 0.2437, 0.0497, 0.631], ["O", 0.3719, 0.8622, 0.4361], ["O", 0.0538, 0.4021, 0.6043], ["Al", 0.2893, 0.9497, 0.7856], ["O", 0.0077, 0.0752, 0.4647], ["Al", 0.4259, 0.1429, 0.7709], ["O", 0.222, 0.2225, 0.4669], ["Ca", 0.4606, 0.392, 0.6235], ["O", 0.802, 0.5594, 0.6888], ["O", 0.2703, 0.107, 0.7653], ["Al", 0.5615, 0.9953, 0.8435], ["Ca", 0.3657, 0.3338, 0.5027], ["O", 0.9505, 0.4357, 0.8075], ["Al", 0.732, 0.2011, 0.8672], ["Ca", 0.9172, 0.2613, 0.573], ["Al", 0.4839, 0.5636, 0.6963], ["O", 0.134, 0.5977, 0.7547], ["O", 0.8007, 0.7793, 0.9103], ["Ca", 0.5369, 0.8226, 0.7585], ["O", 0.1549, 0.0626, 0.9014], ["Ca", 0.7387, 0.5687, 0.5914], ["Al", 0.0803, 0.628, 0.4902], ["O", 0.2396, 0.8044, 0.9031], ["Al", 0.6095, 0.3245, 0.7224], ["Al", 0.0957, 0.3435, 0.6519], ["Al", 0.387, 0.875, 0.9166], ["O", 0.5374, 0.9678, 0.5171], ["Al", 0.1427, 0.1145, 0.4955], ["O", 0.8537, 0.2283, 0.7673], ["O", 0.1751, 0.4909, 0.8397], ["O", 0.938, 0.6506, 0.6024], ["Ca", 0.2796, 0.1447, 0.8547], ["Ca", 0.6218, 0.4302, 0.917], ["Ca", 0.453, 0.8235, 0.6555], ["O", 0.6241, 0.3854, 0.7711], ["O", 0.4521, 0.9943, 0.7929], ["O", 0.1314, 0.0958, 0.9853], ["O", 0.1198, 0.656, 0.9855], ["O", 0.5126, 0.605, 0.4604], ["Al", 0.3739, 0.6506, 0.4875], ["Al", 0.9672, 0.9788, 0.74], ["Al", 0.6454, 0.1498, 0.9353], ["O", 0.8519, 0.3654, 0.4365], ["Al", 0.1417, 0.2085, 0.7685], ["Al", 0.2274, 0.4867, 0.727], ["O", 0.5259, 0.2569, 0.9468], ["O", 0.0279, 0.6368, 0.8953], ["O", 0.748, 0.2792, 0.6986], ["O", 0.2369, 0.9846, 0.5039], ["Al", 0.254, 0.5185, 0.5608], ["O", 0.5726, 0.6978, 0.7006], ["O", 0.8201, 0.4623, 0.9531], ["O", 0.8254, 0.9646, 0.5107], ["O", 0.7646, 0.0761, 0.6323], ["Al", 0.2122, 0.2273, 0.5809], ["O", 0.6498, 0.0935, 0.9844], ["Al", 0.0493, 0.1068, 0.938], ["O", 0.0103, 0.7654, 0.5038], ["O", 0.2992, 0.8249, 0.7535], ["Ca", 0.177, 0.8439, 0.557], ["O", 0.2237, 0.6644, 0.4622], ["O", 0.5539, 0.4247, 0.686], ["Ca", 0.006, 0.789, 0.6502], ["Al", 0.531, 0.8192, 0.5449], ["Al", 0.8577, 0.1042, 0.4879], ["O", 0.5425, 0.235, 0.5127], ["O", 0.0433, 0.8309, 0.9504], ["O", 0.7574, 0.7107, 0.4686], ["O", 0.7384, 0.7521, 0.7543], ["O", 0.1074, 0.1838, 0.543], ["O", 0.3715, 0.5438, 0.732], ["Al", 0.0989, 0.4854, 0.7938], ["O", 0.856, 0.0421, 0.7065], ["O", 0.1622, 0.2027, 0.6338], ["Al", 0.8255, 0.4087, 0.6753], ["Al", 0.9816, 0.3028, 0.8369], ["O", 0.9024, 0.0499, 0.9341], ["Ca", 0.754, 0.5233, 0.8184], ["O", 0.3213, 0.109, 0.5864], ["Al", 0.2523, 0.5993, 0.649], ["O", 0.4355, 0.2402, 0.8125], ["Al", 0.6421, 0.3381, 0.5396], ["O", 0.3611, 0.9117, 0.9686], ["O", 0.3616, 0.0259, 0.6664], ["O", 0.6605, 0.3432, 0.8537], ["Al", 0.4987, 0.0986, 0.6801], ["Al", 0.5829, 0.1012, 0.4868], ["O", 0.6422, 0.0782, 0.8875], ["Al", 0.0012, 0.5311, 0.5758], ["O", 0.2069, 0.5264, 0.9306], ["O", 0.65, 0.8778, 0.8209], ["O", 0.846, 0.8655, 0.9854], ["O", 0.3566, 0.5341, 0.5211], ["O", 0.0436, 0.1251, 0.7367], ["O", 0.8586, 0.7066, 0.8257], ["O", 0.4123, 0.5948, 0.6489], ["O", 0.991, 0.3769, 0.8869], ["O", 0.873, 0.9646, 0.7859], ["O", 0.0077, 0.2612, 0.9556], ["Al", 0.7879, 0.8252, 0.7987], ["Al", 0.109, 0.4974, 0.8868], ["O", 0.1143, 0.5516, 0.5357], ["O", 0.7976, 0.8181, 0.6706], ["Al", 0.1415, 0.918, 0.8761], ["O", 0.6983, 0.4513, 0.4983], ["O", 0.379, 0.3841, 0.436], ["O", 0.9834, 0.5189, 0.4675], ["O", 0.4587, 0.0646, 0.4556], ["O", 0.7014, 0.2183, 0.5708], ["O", 0.1672, 0.3669, 0.7571], ["O", 0.6267, 0.6932, 0.5372], ["O", 0.9692, 0.3243, 0.6852], ["O", 0.8847, 0.8704, 0.4338], ["O", 0.5804, 0.4405, 0.5737], ["Al", 0.8184, 0.1132, 0.7992], ["Al", 0.135, 0.7037, 0.9325], ["Al", 0.5859, 0.2905, 0.8108], ["O", 0.7878, 0.366, 0.6257], ["Ca", 0.5266, 0.0741, 0.5814], ["Al", 0.864, 0.4108, 0.493], ["O", 0.8754, 0.181, 0.8454], ["O", 0.5196, 0.7829, 0.931], ["O", 0.191, 0.7083, 0.6809], ["O", 0.3912, 0.7899, 0.5149], ["Al", 0.9159, 0.7346, 0.8732], ["O", 0.4304, 0.9715, 0.876], ["Al", 0.9021, 0.8927, 0.9325], ["O", 0.7181, 0.1293, 0.4568], ["O", 0.6582, 0.5915, 0.88], ["O", 0.6386, 0.6275, 0.9687], ["Al", 0.6494, 0.6078, 0.4929]]}, "definitions": "The barrier for holes is the channel's valence edge less the insulator's, and that for electrons is the insulator's conduction edge less the channel's. By our own rule, the glass's valence edge passes over one filled level for every 20 anions, which in oxides usually puts it 0.2 to 0.7 eV under the highest, and with nitrogen can put it further. Its conduction edge passes over up to as many empty levels that are spread over fewer than ten atoms.", "run_times": ["r²SCAN and HSE06 on the channel's crystal in our DFT code (8 atoms): 15 s on 16 vCPUs (AMD EPYC).", "melt, quench and vibrations of the glass with PET-MAD, 6 runs (120 atoms): 2,624 to 3,227 s each on 4 vCPUs (AMD EPYC).", "r²SCAN relaxation of the glass in our DFT code, 6 runs (120 atoms): 98 to 275 s each on 16 vCPUs (AMD EPYC).", "levels of the glass in our DFT code, once with HSE06 and twice with dielectric-dependent PBE0, 6 runs (120 atoms): 168 to 495 s each on 16 vCPUs (AMD EPYC, Intel Xeon).", "melt and quench of the insulator on the channel with PET-MAD, 10 runs (244 atoms): 553 to 1,349 s each on 16 vCPUs (AMD EPYC, Intel Xeon).", "r²SCAN relaxation of the stack in our DFT code, 10 runs (244 atoms): 131 to 268 s each on 16 vCPUs (AMD EPYC, Intel Xeon)."]}